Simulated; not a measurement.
{"formula": "InOF", "space_group": "Pmmn", "property": "electric field gradients and quadrupole couplings", "method": {"name": "r²SCAN+rVV10", "program": "dft", "known_error": "In our tests on 74 crystals, 83 quadrupole couplings of various elements lay typically 10% from the measured ones, and within 25% four times in five, though small ones can be far off."}, "notes": ["The gradients are for atoms at rest. Vzz is the tensor's principal value of largest size. A coupling is the size of eQVzz/h, for the isotope's tabulated quadrupole moment Q (Stone, IAEA, INDC(NDS)-0833, 2021).", "Spin–orbit coupling is left out, which can move the gradients at and beside In. In our tests it moved some heavy elements' by next to nothing, and Bi's in Bi₂Se₃ by over half.", "The remaining notes are on the crystal's structure and ground state.", "The gap of an oxide of Zn, Cd, In or tetravalent Sn in r²SCAN+rVV10 is often half the real one."], "caution": "Some of these results are doubtful; see the notes after them.", "structure": {"origin_choice": 2, "cell": {"a": 3.394, "b": 4.038, "c": 5.577}, "sites": [["In", "2a", 0.25, 0.25, 0.1849], ["O", "2b", 0.25, 0.75, 0.0751], ["F", "2b", 0.25, 0.75, 0.5799]], "relaxed_in": "r²SCAN+rVV10", "starting_structure": "a calculated one from the Open Quantum Materials Database"}, "values": {"sites": {"In": {"Vzz_1e21_V_per_m2": 10.3, "asymmetry": 0.9, "Vzz_axis": "along c", "isotope": "115In", "quadrupole_coupling_size_MHz": 193, "highest_NQR_line_MHz": 29.9}, "O": {"Vzz_1e21_V_per_m2": 3.52, "asymmetry": 0.23, "isotope": "17O", "quadrupole_coupling_size_MHz": 2.18, "highest_NQR_line_MHz": 0.647}, "F": {"Vzz_1e21_V_per_m2": 7.08, "asymmetry": 0.8}}}, "ground_state": {"method": "r²SCAN+rVV10", "program": "dft", "energy_above_hull_meV_per_atom": 70, "magnetic_order": "none"}, "notes_on_the_results": {"notes": ["By Löwdin's projections, In's p orbital along the axis of Vzz holds 0.33 electrons, and the two across it 0.37 each on average. These counts move charge from anions to cations, so they compare only between sites with like neighbours, and to about 0.03 electron. In our tests an imbalance of under 0.2 electron followed the gradient poorly.", "Where the asymmetry is near 1, Vzz's sign and axis say little.", "The remaining notes are on the crystal's structure and ground state.", "The crystal lies 70 meV per atom above another structure of this formula, one from the Materials Project in space group Fddd."]}, "run_times": {"this_property": ["r²SCAN+rVV10 single point with electric field gradients (6 atoms, 480 k-points): 9 s on 4 vCPUs (Intel Xeon).", "r²SCAN+rVV10 single point (6 atoms, 480 k-points): 11 s on 4 vCPUs (Intel Xeon).", "Together these used 80 vCPU-seconds."]}}